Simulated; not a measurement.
{"formula": "TiCoSi", "space_group": "P-62m", "property": "altermagnetism and spin splitting", "method": {"name": "r²SCAN", "program": "dft", "known_error": "Its classing of a given order agreed with a second analysis for all 137 antiferromagnets in our tests, so it is as sure as the calculated order and structure."}, "notes": ["The remaining notes are on the crystal's structure and ground state.", "A real form can lie above another if it is made at high pressure or temperature. DFT can also misrank two forms, as r²SCAN puts rutile above anatase, and hcp Co above bcc.", "r²SCAN puts the magnetic metals Cr, Fe and Co too low in energy beside many of their compounds, so one that has been made can seem unstable, most of all where that element is among its competing phases.", "r²SCAN can give a metal moments that are too large, or that the real one lacks, and can choose the wrong order."], "caution": "The crystal's structure or ground state is in some doubt; see the notes after the results.", "structure": {"cell": {"a": 6.059, "c": 3.635}, "sites": [["Ti", "3f", 0.4316, 0, 0], ["Co", "3g", 0.7545, 0, 0.5], ["Si", "1a", 0, 0, 0], ["Si", "2d", "1/3", "2/3", 0.5]], "relaxed_in": "r²SCAN", "starting_structure": "a calculated one from the Materials Project"}, "values": {"is_altermagnet": false, "largest_spin_moment_within_a_sphere_μB": 0.92}, "ground_state": {"method": "r²SCAN", "program": "dft", "energy_above_hull_meV_per_atom": 22, "magnetic_order": "antiferromagnetic"}, "notes_on_the_results": {"notes": ["In the calculated order, spins are parallel out to 2.58 Å, and opposed in all of the Co–Co pairs at 3.64 Å and in none at 4.04 Å. The real crystal's pattern can be another.", "It isn't an altermagnet, since a translation takes one spin's atoms to the other's, which makes the two spins' bands the same at every k-point. None of the orders that were searched is one.", "The remaining notes are on the crystal's structure and ground state.", "The crystal lies 22 meV per atom above another structure of this formula, one from the Materials Project in space group Pnma."]}}